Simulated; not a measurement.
{"material": "amorphous SiO₂/largely crystalline HfO₂ with an oxide layer of 75% Lu and 25% V", "family": "dipole layers between amorphous silica and largely crystalline hafnia", "design": {"dopant": "Lu", "codopant": "V", "share": 25}, "added_cations_1e14_per_cm2": {"Lu": 5.44, "V": 1.81}, "method": "Learned potentials made this structure. NEP89 quenched the two films, and PET-MAD relaxed them, and then, with every mass set to 25 u, melted the middle of the stack at 5000 K, held it at 3200 K for 4.5 ps, cooled it to 1400 K in 9 ps and then to 100 K, and relaxed it. r²SCAN at 500 eV (PAW, Γ point, dipole correction) then relaxed it for up to 12 steps, towards 0.12 eV/Å. Atoms tagged 0 stayed where the potentials put them, and those tagged 2 moved as one body. The undoped stacks' and crystalline oxides' values were calculated beforehand in the DFT code, with the same PAW files. A threshold shift is the vacuum step of a blank, which is the same stack with a layer of HfO₂, less this stack's.", "check_against_measurements": "This method missed its check: for six elements, differences between mean shifts were 0.32 V off, where 0.25 was allowed and predicting no change gives 0.44. That supports a large change's direction, and not its size. The other quantities are unchecked. No measured shift was compared for Lu. No measured shift was compared for V.", "limits": "There is no silicon channel, gate metal or fixed charge, and the layer was put at the interface by hand. The potentials have no explicit long-range electrostatics. PET-MAD's energies favour large dipoles more than r²SCAN's do, so it probably exaggerates differences between layers. The slab's free faces can set its gap. The melt's height is fixed by an assumed volume for each oxide, which the added thickness mostly repeats.", "note": "This is one small glass. Its step scatters from glass to glass by 0.6 to 1.2 V, depending on the layer, so only the mean of many is a prediction. A state's shares are as the DFT code divides it among the atoms, and another division would give other shares.", "zero_of_the_shifts": "The blank only adds HfO₂ to HfO₂, which should shift nothing, yet its vacuum step lies 0.26 ± 0.05 V from that of the stack with no layer, for an unknown cause. So the zero of these shifts is unsure by about that much, and those from the blank were mostly more negative than the measured ones. This layer's mean shift is negative from the blank and positive from the stack with no layer, so the calculation doesn't show which way it moves a threshold.", "threshold_shift_of_all_cells_V": {"mean": -0.107, "standard_error": 0.081, "cells": 127, "mean_from_the_stack_with_no_layer": 0.166}, "r2SCAN": {"vacuum_step_hafnia_less_silica_eV": -0.422, "slab_gap_eV": 2.907, "highest_filled_state_shares": {"O": 0.94, "Si": 0.0, "Hf": 0.04, "Lu": 0.03, "V": 0.0}, "lowest_empty_state_shares": {"O": 0.28, "Si": 0.0, "Hf": 0.02, "Lu": 0.02, "V": 0.67}, "threshold_shift_V": -1.163, "largest_force_left_eV_per_angstrom": 0.087, "dopants": {"Lu": {"effective_coordination_number": 5.32, "oxygen_bond_angstrom": 2.211, "share_of_its_oxygens_on_Si": 0.32, "share_of_its_oxygens_on_Hf": 0.54}, "V": {"effective_coordination_number": 3.93, "oxygen_bond_angstrom": 1.713, "share_of_its_oxygens_on_Si": 0.0, "share_of_its_oxygens_on_Hf": 0.38}}, "Si_O_Si_bridges": 43, "oxygens_on_one_Si": 10, "O_O_bonds": 0}, "structure_from_the_learned_potentials": {"cell_angstrom": [10.5, 10.5, 29.0], "elements": "O O Si O O O O Si O O O Si O O O Si O Si Si O O O O O O O Si O Si Si O O O Si O O Si O Si O Si O O O O Si O O Si O Si O O O O Si O O Si O O Si Si O O Si Si O Si Si O O O Hf O Hf O Hf Hf Hf Hf Hf O O O O O Hf O O O O O O O Hf O Hf O Hf O Hf O O Hf O Hf O Hf O O O Hf O O O O Hf O O O O O Hf O Hf Hf O O O Hf O Hf O O O O Hf O Hf O O O O Lu O Lu O O V O O O Lu Lu O O O Lu O Lu O O V O O", "tags": "0111011001111001111101001101100101010000011001100000110001111011000011011112221212222212111212112221222111221211112221221212112112111111222221211111111111111111111111", "positions_angstrom": [[8.967, 6.445, 8.093], [8.734, 1.498, 12.167], [1.137, 3.477, 11.864], [5.0, 6.652, 9.741], [9.405, 0.626, 7.979], [8.488, 6.208, 12.292], [9.077, 4.812, 10.13], [9.169, 3.607, 6.224], [5.308, 5.463, 5.266], [3.952, 4.754, 14.739], [7.964, 8.822, 12.461], [7.579, 7.46, 11.772], [6.032, 7.111, 12.124], [7.286, 8.563, 7.857], [1.901, 3.538, 7.506], [4.087, 2.984, 19.077], [7.372, 0.045, 9.61], [2.04, 4.345, 8.91], [9.014, 10.4, 9.334], [2.852, 9.679, 9.728], [4.008, 9.13, 7.346], [3.626, 4.68, 9.019], [6.119, 5.39, 7.698], [0.86, 5.498, 8.766], [5.057, 10.234, 11.142], [6.583, 1.288, 13.26], [3.455, 10.267, 8.341], [7.597, 3.776, 12.174], [3.547, 9.499, 11.184], [6.698, 5.622, 6.146], [3.082, 10.198, 5.184], [0.945, 1.889, 12.096], [2.336, 0.606, 7.518], [10.232, 0.855, 11.944], [7.866, 4.524, 5.799], [8.976, 1.593, 15.124], [9.377, 0.523, 6.352], [7.292, 7.122, 5.79], [1.704, 3.716, 5.904], [3.676, 7.601, 5.05], [1.979, 0.696, 5.923], [4.218, 10.303, 17.662], [4.072, 5.447, 12.038], [3.804, 6.419, 7.23], [4.608, 0.813, 8.864], [3.754, 4.324, 13.155], [6.326, 2.0, 10.731], [8.884, 2.026, 5.9], [8.414, 7.812, 8.768], [9.402, 3.874, 7.809], [4.685, 5.792, 8.421], [0.396, 0.261, 5.775], [1.637, 3.633, 10.322], [7.382, 2.802, 16.668], [2.661, 4.949, 5.341], [9.754, 5.168, 8.714], [0.123, 4.007, 5.542], [0.618, 6.839, 13.3], [7.238, 2.202, 12.084], [3.601, 7.929, 11.478], [7.69, 7.443, 10.155], [7.172, 8.71, 6.223], [8.833, 4.755, 11.722], [4.538, 2.995, 12.818], [8.358, 9.813, 5.854], [4.127, 9.036, 5.729], [3.829, 6.07, 5.647], [2.122, 2.226, 5.347], [4.689, 6.742, 11.342], [5.865, 0.629, 9.982], [5.762, 9.239, 5.557], [9.542, 8.878, 9.112], [9.344, 5.181, 14.918], [7.004, 3.604, 18.508], [8.694, 7.302, 18.054], [3.877, 9.403, 22.415], [0.376, 5.521, 23.895], [2.124, 1.566, 23.518], [3.687, 8.293, 18.358], [7.373, 4.159, 22.425], [5.768, 6.426, 20.013], [2.126, 6.818, 23.523], [9.116, 5.569, 21.943], [7.378, 7.966, 23.95], [9.113, 0.318, 21.932], [0.375, 7.964, 23.946], [3.844, 9.726, 20.247], [0.375, 4.155, 22.42], [7.422, 9.988, 20.324], [6.224, 5.448, 18.356], [1.931, 9.328, 18.422], [5.628, 8.288, 22.134], [0.322, 2.816, 16.705], [2.124, 5.568, 21.94], [7.879, 9.57, 15.733], [9.118, 3.46, 15.895], [7.373, 2.714, 23.947], [7.375, 9.404, 22.415], [9.122, 3.042, 22.131], [8.985, 5.989, 19.691], [9.124, 8.288, 22.131], [0.374, 9.404, 22.416], [7.37, 0.272, 23.889], [0.25, 4.442, 20.301], [8.245, 0.71, 16.868], [0.282, 9.567, 20.347], [9.121, 1.568, 23.517], [5.624, 3.042, 22.134], [2.002, 0.205, 19.848], [5.627, 5.57, 21.941], [8.594, 1.944, 18.774], [9.009, 4.433, 18.016], [0.043, 3.185, 18.745], [6.729, 10.437, 17.86], [3.877, 0.269, 23.888], [2.127, 3.039, 22.128], [0.376, 2.712, 23.94], [9.24, 0.293, 19.843], [5.622, 0.319, 21.93], [3.876, 7.963, 23.945], [7.565, 4.352, 20.294], [2.126, 8.289, 22.131], [7.534, 7.073, 20.448], [5.627, 6.818, 23.528], [5.674, 8.353, 19.072], [3.471, 6.49, 15.743], [5.623, 1.564, 23.518], [9.59, 10.124, 17.916], [3.839, 4.183, 20.187], [0.367, 0.271, 23.888], [5.654, 0.033, 19.57], [3.022, 1.79, 19.21], [2.039, 5.655, 19.646], [4.824, 10.104, 14.941], [0.402, 6.813, 19.474], [0.426, 1.559, 19.82], [7.372, 5.522, 23.905], [9.124, 6.819, 23.527], [3.872, 2.711, 23.947], [3.875, 4.155, 22.422], [2.122, 0.316, 21.935], [2.443, 6.843, 17.565], [3.875, 5.521, 23.897], [3.692, 6.881, 19.868], [2.503, 3.479, 16.307], [3.064, 7.602, 14.333], [1.506, 8.893, 13.849], [0.187, 7.758, 15.631], [2.85, 10.171, 12.474], [3.662, 0.11, 16.027], [1.759, 4.214, 18.277], [2.226, 9.796, 15.698], [1.552, 5.352, 15.523], [0.187, 8.194, 17.798], [6.936, 8.271, 17.265], [2.153, 4.008, 12.988], [10.229, 4.16, 12.275], [3.356, 1.702, 15.329], [8.223, 10.348, 13.801], [10.363, 10.213, 13.071], [4.437, 1.038, 13.341], [5.591, 2.218, 19.329], [4.223, 3.544, 17.573], [0.246, 6.251, 14.795], [4.862, 7.599, 16.706], [10.08, 0.424, 10.41]]}, "structure_after_r2SCAN": {"cell_angstrom": [10.5, 10.5, 29.0], "elements": "O O Si O O O O Si O O O Si O O O Si O Si Si O O O O O O O Si O Si Si O O O Si O O Si O Si O Si O O O O Si O O Si O Si O O O O Si O O Si O O Si Si O O Si Si O Si Si O O O Hf O Hf O Hf Hf Hf Hf Hf O O O O O Hf O O O O O O O Hf O Hf O Hf O Hf O O Hf O Hf O Hf O O O Hf O O O O Hf O O O O O Hf O Hf Hf O O O Hf O Hf O O O O Hf O Hf O O O O Lu O Lu O O V O O O Lu Lu O O O Lu O Lu O O V O O", "tags": "0111011001111001111101001101100101010000011001100000110001111011000011011112221212222212111212112221222111221211112221221212112112111111222221211111111111111111111111", "positions_angstrom": [[8.967, 6.445, 8.093], [8.73, 1.582, 12.098], [1.133, 3.528, 11.865], [4.993, 6.675, 9.725], [9.405, 0.626, 7.979], [8.512, 6.278, 12.283], [9.063, 4.829, 10.121], [9.169, 3.607, 6.224], [5.308, 5.463, 5.266], [3.948, 4.851, 14.711], [7.933, 8.895, 12.414], [7.576, 7.508, 11.759], [6.04, 7.121, 12.116], [7.286, 8.563, 7.857], [1.901, 3.538, 7.506], [4.106, 3.13, 19.007], [7.377, 0.058, 9.619], [2.042, 4.35, 8.91], [9.017, 10.406, 9.34], [2.845, 9.7, 9.726], [4.008, 9.13, 7.346], [3.63, 4.677, 9.01], [6.119, 5.39, 7.698], [0.86, 5.498, 8.766], [5.056, 10.293, 11.145], [6.578, 1.373, 13.209], [3.455, 10.267, 8.341], [7.582, 3.853, 12.143], [3.55, 9.551, 11.18], [6.698, 5.622, 6.146], [3.082, 10.198, 5.184], [0.927, 1.946, 12.102], [2.336, 0.606, 7.518], [10.219, 0.914, 11.923], [7.866, 4.524, 5.799], [8.976, 1.705, 15.07], [9.377, 0.523, 6.352], [7.292, 7.122, 5.79], [1.704, 3.716, 5.904], [3.676, 7.601, 5.05], [1.979, 0.696, 5.923], [4.231, 10.437, 17.597], [4.031, 5.506, 12.004], [3.804, 6.419, 7.23], [4.608, 0.813, 8.864], [3.744, 4.398, 13.14], [6.327, 2.056, 10.678], [8.884, 2.026, 5.9], [8.414, 7.812, 8.768], [9.402, 3.874, 7.809], [4.685, 5.792, 8.421], [0.396, 0.261, 5.775], [1.644, 3.645, 10.323], [7.4, 2.936, 16.614], [2.661, 4.949, 5.341], [9.754, 5.168, 8.714], [0.123, 4.007, 5.542], [0.648, 6.944, 13.255], [7.233, 2.279, 12.032], [3.631, 7.988, 11.467], [7.676, 7.454, 10.144], [7.172, 8.71, 6.223], [8.833, 4.818, 11.716], [4.534, 3.077, 12.782], [8.358, 9.813, 5.854], [4.127, 9.036, 5.729], [3.829, 6.07, 5.647], [2.122, 2.226, 5.347], [4.693, 6.785, 11.328], [5.872, 0.661, 9.971], [5.762, 9.239, 5.557], [9.539, 8.881, 9.117], [9.349, 5.294, 14.859], [7.016, 3.743, 18.455], [8.716, 7.428, 18.017], [3.906, 9.541, 22.361], [0.404, 5.66, 23.841], [2.153, 1.704, 23.464], [3.687, 8.434, 18.316], [7.401, 4.297, 22.371], [5.778, 6.591, 19.975], [2.154, 6.956, 23.469], [9.144, 5.707, 21.889], [7.406, 8.104, 23.896], [9.142, 0.456, 21.878], [0.404, 8.102, 23.892], [3.865, 9.884, 20.192], [0.403, 4.294, 22.366], [7.451, 10.123, 20.267], [6.264, 5.608, 18.331], [1.949, 9.489, 18.375], [5.656, 8.426, 22.08], [0.342, 2.93, 16.648], [2.152, 5.706, 21.886], [7.904, 9.675, 15.698], [9.138, 3.577, 15.848], [7.401, 2.852, 23.894], [7.403, 9.543, 22.361], [9.15, 3.18, 22.077], [8.994, 6.123, 19.642], [9.153, 8.426, 22.077], [0.402, 9.542, 22.362], [7.398, 0.41, 23.835], [0.281, 4.57, 20.248], [8.262, 0.836, 16.832], [0.313, 9.718, 20.294], [9.149, 1.706, 23.463], [5.652, 3.18, 22.08], [2.029, 0.366, 19.799], [5.655, 5.708, 21.887], [8.615, 2.07, 18.7], [9.03, 4.557, 17.948], [0.064, 3.329, 18.688], [6.735, 10.571, 17.801], [3.905, 0.407, 23.834], [2.155, 3.177, 22.074], [0.404, 2.85, 23.886], [9.272, 0.433, 19.792], [5.651, 0.457, 21.876], [3.904, 8.101, 23.891], [7.615, 4.454, 20.235], [2.154, 8.427, 22.077], [7.55, 7.193, 20.421], [5.655, 6.956, 23.474], [5.688, 8.504, 19.028], [3.486, 6.613, 15.719], [5.651, 1.702, 23.464], [9.595, 10.236, 17.875], [3.859, 4.316, 20.128], [0.395, 0.409, 23.834], [5.689, 0.162, 19.525], [3.02, 1.951, 19.099], [2.048, 5.786, 19.607], [4.831, 10.194, 14.891], [0.418, 6.948, 19.445], [0.445, 1.703, 19.76], [7.4, 5.66, 23.851], [9.152, 6.957, 23.473], [3.9, 2.849, 23.893], [3.904, 4.293, 22.368], [2.15, 0.454, 21.881], [2.425, 7.014, 17.504], [3.903, 5.659, 23.843], [3.694, 7.025, 19.818], [2.52, 3.593, 16.266], [3.095, 7.716, 14.302], [1.494, 8.976, 13.846], [0.183, 7.868, 15.583], [2.835, 10.24, 12.448], [3.67, 0.218, 15.978], [1.775, 4.361, 18.217], [2.216, 9.918, 15.659], [1.557, 5.478, 15.485], [0.218, 8.321, 17.763], [6.948, 8.39, 17.22], [2.144, 4.064, 12.99], [10.233, 4.233, 12.265], [3.382, 1.816, 15.294], [8.2, 10.432, 13.774], [10.329, 10.282, 13.061], [4.436, 1.11, 13.302], [5.599, 2.356, 19.267], [4.26, 3.719, 17.513], [0.251, 6.358, 14.748], [4.86, 7.727, 16.674], [10.096, 0.437, 10.401]]}, "run_times": ["melt and quench of 2 cells with the learned potential PET-MAD, 64 runs (166 atoms): 2,154 to 5,784 s each on 4 vCPUs (AMD EPYC, Intel Xeon).", "r²SCAN relaxation, 128 runs (166 atoms): 105 to 1,331 s each on 16 vCPUs (AMD EPYC, Intel Xeon).", "HSE06 single point, 4 runs (166 atoms): 448 to 877 s each on 16 vCPUs (AMD EPYC, Intel Xeon)."]}